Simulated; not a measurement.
{"formula": "Hf2AlB6", "space_group": "P6/mmm", "property": "plasma frequency and Fermi velocity", "method": {"name": "r²SCAN", "program": "The DFT code and BoltzTraP2 26.3.1", "known_error": "In our tests on 28 metals, its plasma frequencies missed the measured ones by 13% in the median and were mostly too high, most of all in the magnets Fe and FeSn, at 1.7 and 2.6 times the measured."}, "notes": ["BoltzTraP2 interpolated the bands from 462 irreducible k-points. The sums over the Fermi surface are at 300 K, without spin–orbit coupling. The plasma frequency is Drude's, unscreened. All electrons are taken to have one mean free path λ, which isn't calculated. Correlations that make electrons heavier are left out."], "structure": {"cell": {"a": 5.353, "c": 3.419}, "sites": [["Hf", "2c", "1/3", "2/3", 0], ["Al", "1a", 0, 0, 0], ["B", "6k", 0.3299, 0, 0.5]], "relaxed_in": "r²SCAN", "starting_structure": "a calculated one from the Alexandria database"}, "values": {"plasma_frequency_eV": 5.45, "rms_fermi_velocity_1e5_m_per_s": 8.65, "resistivity_times_mean_free_path_1e-16_ohm_m2": 14.6, "lowest_plasma_frequency_eV": 5.28, "highest_plasma_frequency_eV": 5.54, "resistivity_times_mean_free_path_along_best_axis_1e-16_ohm_m2": 14.2, "resistivity_times_mean_free_path_along_worst_axis_1e-16_ohm_m2": 15.4}, "ground_state": {"method": "r²SCAN", "program": "dft", "energy_above_hull_meV_per_atom": 75, "magnetic_order": "none"}, "notes_on_the_results": {"notes": ["The plasma frequency is 5.54 eV in the ab plane and 5.28 along c, with a root mean square of 5.45. On their own k-mesh, these sums have 0.14 states per eV and atom at the Fermi level.", "The resistivity times λ is 14.2 × 10⁻¹⁶ Ω m² in the ab plane and 15.4 along c, with a harmonic mean of 14.6."]}, "run_times": {"this_property": ["r²SCAN single point with band energies, 2 runs (9 atoms, 768 k-points): 13 s (bands at 190 k-points) and 20 s (bands at 96 k-points) on 4 vCPUs (Intel Xeon).", "r²SCAN single point with band energies, 3 runs (9 atoms, 768 k-points): from 9 s to 12 s (both of those: bands at 320 k-points) on 16 vCPUs (Intel Xeon), summing to 31 s.", "BoltzTraP2, band interpolation and Boltzmann transport, 3 runs (9 atoms): from 7 s (2 bands, 96 irreducible k-points) to 7 s (2 bands, 462 irreducible k-points) on 4 vCPUs (AMD EPYC), summing to 21 s.", "Together these used 12 vCPU-minutes."]}}